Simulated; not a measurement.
{"formula": "Si", "space_group": "Fd-3m", "property": "elastic stiffness", "method": {"name": "r²SCAN, from the stresses under strains of about 1% with the atoms relaxed, at 0 K", "program": "dft", "known_error": "In our tests of r²SCAN on semiconductors and insulators without moments, the bulk modulus was typically 6% from the measured one (167 crystals), and the shear modulus 4%, mostly too high (57)."}, "notes": ["The constants are the independent ones, in Voigt's notation.", "The first three moduli are a polycrystal's, as Hill's means of Reuss's and Voigt's bounds, and they give the sound speeds and the Debye temperature. The hydrostatic bulk modulus is a single crystal's, in the limit of zero pressure. The minimum conductivity is Cahill's estimate of what vibrations alone would carry in the same solid fully disordered, at high temperature, and isn't the crystal's.", "An elastically stable crystal can still have unstable vibrations."], "values": {"bulk_modulus_GPa": 96.9, "shear_modulus_GPa": 68.5, "young_modulus_GPa": 166, "poisson_ratio": 0.21, "elastically_stable": true, "elastic_constants_GPa": {"C11": 168, "C12": 61.5, "C44": 81.3}, "density_g_per_cm3": 2.31, "hydrostatic_bulk_modulus_GPa": 96.9, "bulk_modulus_bounds_GPa": [96.9, 96.9], "shear_modulus_bounds_GPa": [67.1, 70.0], "universal_anisotropy_index": 0.22, "bulk_over_shear_modulus": 1.41, "young_moduli_along_x_y_z_GPa": [135, 135, 135], "linear_compressibilities_along_x_y_z_per_TPa": [3.44, 3.44, 3.44], "longitudinal_sound_speed_km_per_s": 9.02, "transverse_sound_speed_km_per_s": 5.45, "mean_sound_speed_km_per_s": 6.02, "debye_temperature_K": 658, "minimum_lattice_thermal_conductivity_W_per_m_K": 1.5}, "measured": ["The measured bulk modulus is 97.8 GPa, at 298 K (quoted by Lin et al., arXiv:2412.18482, 2024).", "The measured isotropic shear modulus is 66.5 GPa (quoted by Toher et al., arXiv:1611.05714, 2016).", "The measured isotropic Young's modulus is about 160 GPa (quoted by Kang et al., arXiv:1911.11281, 2019).", "The measured isotropic Poisson's ratio is 0.223 (quoted by Toher et al., arXiv:1611.05714, 2016).", "The measured hardness is 12 GPa, under a load of 0.5 N, at room temperature, by Vickers indentation, on the (111) face of a single crystal (Yonenaga, Chemistry for Sustainable Development, 2001).", "The measured Debye temperature is 645 K, in the low-temperature limit (quoted by Chen and Sundman, Acta Materialia, 2001).", "The measured elastic constants are C₁₁ = 165.6 GPa, C₁₂ = 63.9 GPa and C₄₄ = 79.5 GPa, at 298 K (quoted by Lin et al., arXiv:2412.18482, 2024).", "Crystals usually soften as they warm, so a modulus that is measured at room temperature tends to lie below the true one at 0 K.", "A hardness depends on the load, and on the sample's defects and grain size.", "Measured: C11 166 GPa (diamond, single crystal, pure).", "Measured: C11 165.7 GPa (single crystal, 293 K, ultrasonic).", "Measured: C11 166 GPa (diamond, ultrasonic wave propagation).", "Measured: C12 63.93 GPa (diamond, 293 K).", "Measured: C12 64 GPa (single crystal, 300 K).", "Measured: C12 64 GPa (cubic, single crystal, 298 K, adiabatic).", "Measured: C44 79.59 GPa (diamond cubic, single crystal).", "Measured: C44 79 GPa (298 K).", "Measured: C44 79.5 GPa (diamond cubic, single crystal, 300 K, picosecond acoustics phonon imaging).", "Measured: Debye temperature 645 K (cubic, single crystal).", "Measured: Poisson's ratio 0.28 (diamond cubic, 300 K, (100) orientation).", "Measured: Poisson's ratio 0.23 (substrate, approximate).", "Measured: Poisson's ratio 0.22 (diamond, single crystal).", "Measured: Young's modulus 169 GPa (along cantilever length).", "Measured: Young's modulus 160 GPa (298 K).", "Measured: Young's modulus 162 GPa.", "Measured: bulk modulus 102 GPa (diamond structure, single crystal).", "Measured: bulk modulus 98.8 GPa (diamond).", "Measured: bulk modulus 97.8 GPa.", "Measured: density 2.34 g/cm³ (approximate).", "Measured: density 2.33 g/cm³ (bulk).", "Measured: longitudinal speed of sound 8.47 km/s.", "Measured: longitudinal speed of sound 9.1 km/s.", "Measured: longitudinal speed of sound 8.43 km/s (approximate).", "Measured: shear modulus 68.1 GPa (Voigt average of single-crystal constants).", "Measured: shear modulus 64.1 GPa.", "Measured: shear modulus 66.2 GPa.", "Measured: transverse speed of sound 5845 m/s (diamond, 298 K).", "Measured: transverse speed of sound 5.39 km/s (single crystal).", "Measured: transverse speed of sound 5.35 km/s (298 K, isotropic average from elastic moduli)."], "structure": {"origin_choice": 2, "cell": {"a": 5.444}, "sites": [["Si", "8a", 0.125, 0.125, 0.125]], "relaxed_in": "r²SCAN", "starting_structure": "a measured one from the Crystallography Open Database"}, "ground_state": {"method": "r²SCAN", "program": "dft", "energy_above_hull_meV_per_atom": 0, "magnetic_order": "none"}, "notes_on_the_results": {"notes": ["The remaining notes are on the crystal's structure and ground state.", "At its size, the gap in r²SCAN is typically 20 to 40% too narrow, by our tests, and can be under half the real one."]}, "run_times": {"this_property": ["r²SCAN relaxation in a fixed cell for the elastic constants, 2 runs (2 atoms, 11×11×11 k-mesh, 3 steps): 6 s each on 4 vCPUs (Intel Xeon)."]}}